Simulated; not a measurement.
{"formula": "BaAsSe3", "space_group": "P2_1/c", "property": "Bader charges", "method": {"name": "r²SCAN+rVV10, with Bader's analysis of the density", "program": "our DFT code", "known_error": "In our tests on over 100 crystals, our DFT code's and VASP's mean charges of an element differed by 0.01 e in the median, and by about 0.3 e at most, in perchlorates, where our DFT code's match a calculation with all the electrons."}, "notes": ["Sites are numbered by element in the order of the structure's list, and are given only where an element's atoms differ by 0.05 e or more.", "A Bader charge is not an oxidation state: in a salt it's usually smaller, and in an alloy it also counts how the atoms share the space.", "Our own script averages the atoms' charges, and gives any maximum of the density on a bond between two like atoms of a non-metal or metalloid to those atoms.", "The remaining notes are on the crystal's structure and ground state.", "The gap in r²SCAN+rVV10 is typically 20 to 30% too narrow, by our tests."], "values": {"mean_charges_e": {"Ba": 1.49, "As": 0.49, "Se": -0.66}, "charges_of_unlike_sites_e": {"Se1": -0.69, "Se2": -0.66, "Se3": -0.64}, "mean_basin_volumes_Å3": {"Ba": 27.6, "As": 18.1, "Se": 34.9}}, "structure": {"cell": {"a": 7.187, "b": 8.158, "c": 12.392, "beta": 124.15}, "sites": [["Ba", "4e", 0.207, 0.1025, 0.2495], ["As", "4e", 0.1257, 0.614, 0.067], ["Se", "4e", 0.1269, 0.1938, 0.9536], ["Se", "4e", 0.2936, 0.7083, 0.965], ["Se", "4e", 0.3602, 0.5047, 0.2722]], "relaxed_in": "r²SCAN+rVV10", "starting_structure": "a calculated one from the Alexandria database"}, "ground_state": {"method": "r²SCAN+rVV10", "program": "our DFT code", "energy_above_hull_meV_per_atom": 11, "magnetic_order": "none"}, "run_times": {"this_property": ["Our DFT code, r²SCAN+rVV10 single point with Bader charges (20 atoms, 72 k-points): 27 s on 16 vCPUs (AMD EPYC)."]}}